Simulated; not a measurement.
{"formula": "Sr3FeTiO7", "space_group": "I4mm", "property": "phonon spectrum", "method": {"name": "harmonic phonons by finite displacements in r²SCAN+U", "program": "Our DFT code for the forces and phonopy 4.13 for the interpolation, with our own scripts for the force constants and sums", "known_error": "In our tests of r²SCAN, 11 of 136 crystals with a measured structure had an imaginary mode, and in 7 crystals whose lowest mode was at 20i to 73i cm⁻¹, VASP's lay within 9 cm⁻¹ of it."}, "notes": ["The force constants are from frozen waves at 4 distinct wavevectors, on a superlattice that is at least 7 Å across.", "The electrons are smeared by 0.15 eV, which weakens any anomaly that comes from the Fermi surface.", "The zone's boundary is listed only where a wave doubles the cell.", "r²SCAN can invent an imaginary mode in a magnetic metal: in our test it gave a stable ferromagnet (hcp Co) a large one, in two programs.", "The k-points can move a metal's low modes far: in our tests a denser mesh raised one by half in one metal, and made a large imaginary one real in another.", "The dispersion's lines are in the reciprocal axes of the conventional cell, and run from Γ up to the wave that doubles the primitive cell. A point with * is interpolated, which is least sure for the lowest branches, and can make a real mode imaginary. On a superlattice under 10 Å across, a low mode with * can be off by half or more, as one was in our test of HfVGe.", "A negative frequency is an imaginary one.", "Wavevectors q are in the reciprocal axes of the conventional cell.", "The remaining notes are on the crystal's structure and ground state.", "r²SCAN+U can choose the wrong magnetic order, or give one to a crystal that really has none."], "caution": "Some of these results are doubtful; see the notes after them.", "structure": {"cell": {"a": 3.891, "c": 20.156}, "sites": [["Sr", "2a", 0, 0, 0], ["Sr", "2a", 0, 0, 0.179], ["Sr", "2a", 0, 0, 0.3668], ["Fe", "2a", 0, 0, 0.5847], ["Ti", "2a", 0, 0, 0.7791], ["O", "2a", 0, 0, 0.4894], ["O", "2a", 0, 0, 0.68], ["O", "2a", 0, 0, 0.8756], ["O", "4b", 0, 0.5, 0.0857], ["O", "4b", 0, 0.5, 0.2777]], "relaxed_in": "r²SCAN+U (U = 2.5 eV on Fe and 1.4 eV on Ti)", "starting_structure": "a calculated one, made by putting other elements into a structure from the Materials Project or the Crystallography Open Database and relaxing it with the learned potential PET-OMat"}, "values": {"has_imaginary_modes": true, "most_imaginary_frequency_cm-1": -416, "most_imaginary_at": "q = (1/2, 1/2, 0)", "highest_frequency_cm-1": 827, "optical_frequencies_at_gamma_cm-1": [94, 94, 107, 107, 155, 155, 167, 175, 175, 178, 197, 202, 202, 242, 246, 246, 268, 268, 287, 287, 292, 305, 305, 321, 357, 451, 502, 531, 531, 545, 545, 573, 657], "frequencies_at_zone_boundary_cm-1": {"q = (1/2, 1/2, 0)": [-416, -199, 88, 93, 103, 122, 123, 128, 129, 136, 144, 157, 166, 171, 173, 182, 227, 246, 248, 270, 320, 368, 369, 383, 388, 390, 423, 424, 431, 464, 472, 472, 474, 496, 531, 827], "q = (1/2, 0, 1/2)": [-279, 102, 107, 112, 114, 120, 126, 138, 143, 151, 165, 169, 180, 206, 216, 233, 254, 270, 273, 294, 299, 305, 308, 327, 339, 381, 393, 421, 426, 461, 494, 501, 517, 518, 538, 776], "q = (0, 0, 1)": [52, 52, 70, 70, 102, 114, 114, 116, 155, 155, 174, 174, 186, 197, 202, 202, 242, 250, 250, 261, 261, 292, 292, 292, 304, 304, 321, 346, 435, 491, 530, 530, 545, 545, 581, 668]}, "dispersion_cm-1": {"(ζ, 0, 0)": {"ζ = 0": [0, 0, 0, 94, 94, 107, 107, 155, 155, 167, 175, 175, 178, 197, 202, 202, 242, 247, 247, 268, 268, 287, 287, 292, 305, 305, 321, 357, 451, 502, 531, 531, 545, 545, 573, 657], "ζ = 1/2*": [-279, 102, 107, 112, 114, 122, 126, 136, 140, 154, 165, 170, 180, 207, 216, 233, 252, 270, 272, 294, 299, 306, 309, 327, 339, 381, 390, 420, 428, 460, 495, 501, 516, 518, 538, 776], "ζ = 1": [52, 52, 70, 70, 102, 114, 114, 116, 155, 155, 174, 174, 186, 197, 202, 202, 242, 250, 250, 261, 261, 292, 292, 292, 304, 304, 321, 346, 435, 491, 530, 530, 545, 545, 581, 668]}, "(ζ, ζ, 0)": {"ζ = 0": [0, 0, 0, 94, 94, 107, 107, 155, 155, 167, 175, 175, 178, 197, 202, 202, 242, 247, 247, 268, 268, 287, 287, 292, 305, 305, 321, 357, 451, 502, 531, 531, 545, 545, 573, 657], "ζ = 1/4*": [-115, 82, 106, 106, 111, 120, 126, 134, 141, 156, 172, 179, 188, 205, 206, 226, 252, 259, 310, 310, 315, 326, 329, 345, 365, 369, 379, 395, 402, 433, 445, 481, 490, 528, 546, 733], "ζ = 1/2": [-416, -199, 88, 93, 103, 122, 123, 128, 129, 136, 144, 157, 166, 171, 173, 182, 227, 246, 248, 270, 320, 368, 369, 383, 388, 390, 423, 424, 431, 464, 472, 472, 474, 496, 531, 827]}, "(0, 0, ζ)": {"ζ = 0": [0, 0, 0, 94, 94, 107, 107, 155, 155, 167, 175, 175, 178, 197, 202, 202, 242, 247, 247, 268, 268, 287, 287, 292, 305, 305, 321, 357, 451, 502, 531, 531, 545, 545, 573, 657], "ζ = 1/2*": [31, 31, 55, 84, 84, 111, 111, 149, 155, 155, 174, 174, 185, 197, 202, 202, 241, 248, 248, 264, 264, 289, 289, 292, 305, 305, 321, 354, 443, 495, 531, 531, 545, 545, 577, 663], "ζ = 1": [52, 52, 70, 70, 102, 114, 114, 116, 155, 155, 174, 174, 186, 197, 202, 202, 242, 250, 250, 261, 261, 292, 292, 292, 304, 304, 321, 346, 435, 491, 530, 530, 545, 545, 581, 668]}}, "density_of_states": {"bin_width_cm-1": 50, "percent_of_modes": [1, 4, 18, 13, 10, 10, 9, 8, 8, 6, 8, 1, 0, 1, 1, 1, 0], "percent_imaginary": 2.7}, "mean_frequency_cm-1": null, "zero_point_energy_meV_per_atom": null, "vibrational_entropy_J_per_K_mol_atoms": null, "isochoric_heat_capacity_J_per_K_mol_atoms": null}, "ground_state": {"method": "r²SCAN+U", "program": "our DFT code", "energy_above_hull_meV_per_atom": 5, "magnetic_order": "ferromagnetic", "kind_of_order_is_decided_in_this_method": false}, "notes_on_the_results": {"notes": ["The imaginary modes weren't calculated again with more k-points, although too few can make one where the bands are steep.", "There are imaginary modes at 2 of the 4 wavevectors that were calculated. The lowest calculated mode is 416i cm⁻¹ at q = (1/2, 1/2, 0). It has 100% of its kinetic energy on O, and moves the atoms mostly perpendicular to c. O moves furthest. So the crystal, as calculated, would distort at 0 K.", "The sums over the modes don't count as values, since they need every mode to be real. With every imaginary mode, which is 2.7% of all, taken as a real one of the same size, the sums over the zone give a mean frequency of 290 cm⁻¹, a zero-point energy of 53.9 meV per atom, and at 298 K an entropy of 22.9 and a heat capacity of 20.7 J/(K·mol of atoms). The lowest gap in the spectrum runs from 581 to 657 cm⁻¹.", "It's calculated as a metal, without LO–TO splitting, so if the real crystal has a gap, the top of each band of modes may be too low.", "The forces are those of its calculated ferromagnetic order at 0 K.", "The remaining notes are on the crystal's structure and ground state.", "The magnetic order is undecided, since the lowest states are too close to rank with confidence.", "The Fe ions lie on a symmetry axis and, by a rough count from the net moment, may have their d level partly filled, and no run started from a Jahn–Teller distortion that alternates from ion to ion. So r²SCAN+U could have missed a gap that needs such a distortion, or an order of the orbitals or charges.", "The crystal comes out as a metal with its U, which suits insulators: a U favours moments, and an order of charges or orbitals that would open a gap can be missed."]}, "run_times": {"this_property": ["Our DFT code, r²SCAN+U single point, 67 runs (spin-polarised): from 19 s (12 atoms, 512 k-points) to 2.0 min (24 atoms, 256 k-points) on 16 vCPUs, summing to 88 min.", "phonopy, phonon spectrum and thermal properties from given force constants (12 atoms): 2 s on 4 vCPUs (AMD EPYC).", "phonopy, phonon density of states from given force constants (12 atoms): 1 s on 4 vCPUs (AMD EPYC).", "phonopy, phonon dispersion from given force constants (12 atoms): 1 s on 4 vCPUs (AMD EPYC).", "Together these used 24 vCPU-hours."]}}